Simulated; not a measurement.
{"formula": "FeCo4Ga3", "space_group": "P4/mmm", "property": "vacancy", "of": {"defect": "Co vacancy", "charge": 0}, "method": {"name": "r²SCAN supercell, relaxed in a fixed cell", "program": "dft", "known_error": "In 25 pure metals the vacancy's energy was 0.3 eV from the measured one on average and up to 1.1 eV off; no alloy or metallic compound was checked, and of magnetic compounds only two oxides, whose O vacancies were 0.3 and 0.9 eV too high."}, "notes": ["An element's sites are numbered in the order in which the structure lists them.", "The remaining notes are on the crystal's structure and ground state.", "r²SCAN puts the magnetic metals Cr, Fe and Co too low in energy beside many of their compounds, so one that has been made can seem unstable, most of all where that element is among its competing phases.", "r²SCAN can give a metal moments that are too large, or that the real one lacks, and can choose the wrong order."], "values": {"formation_energy_with_its_atom_put_in_its_element_eV": null, "element_as": null, "change_of_net_moment_muB": null}, "structure": {"cell": {"a": 2.886, "c": 11.176}, "sites": [["Fe", "1a", 0, 0, 0], ["Co", "2h", 0.5, 0.5, 0.1212], ["Co", "2h", 0.5, 0.5, 0.3747], ["Ga", "1b", 0, 0, 0.5], ["Ga", "2g", 0, 0, 0.2489]], "relaxed_in": "r²SCAN", "starting_structure": "a calculated one from the Alexandria database"}, "ground_state": {"method": "r²SCAN", "program": "dft", "energy_above_hull_meV_per_atom": 18, "magnetic_order": "antiferromagnetic"}, "notes_on_the_results": {"notes": ["Its energy isn't settled. It changes the moments of atoms over 5.5 Å away by up to 0.5 μB, so the supercell has left the crystal's magnetic state. In a supercell of 128 atoms that repeats every 8.2 Å, the calculation gave 0.30 eV for the vacancy on Co2, against ferromagnetic fcc Co (space group Fm-3m, lower in r²SCAN than its usual form). The cell's net moment changed by 0.85 μB. A lone vacancy's energy in this crystal may be very different, so nothing here counts as a value. A learned potential (PET-OMat) gave DFT its first guess."]}, "run_times": {"this_property": ["Choice of a supercell: 1 s on 16 vCPUs (AMD EPYC).", "The learned potential PET-OMat, relaxations of a supercell with a vacancy (127 atoms, 2 defect positions): 70 s on 16 vCPUs (AMD EPYC).", "r²SCAN relaxation in a fixed cell, 3 runs (16 k-points, spin-polarised): from 4.6 min (128 atoms, 4 steps) to 12 min (127 atoms, 3 steps) on 16 vCPUs (Intel Xeon), summing to 25 min.", "r²SCAN single point, 4 runs (spin-polarised): from 30 s (16 atoms, 800 k-points) to 13 min (127 atoms, 100 k-points) on 16 vCPUs (Intel Xeon), summing to 25 min.", "r²SCAN single point (16 atoms, 128 k-points, spin-polarised): 15 s on 4 vCPUs (Intel Xeon).", "Together these used 13 vCPU-hours.", "Its runs, timed or not, include those on the perfect crystal, but not any shared ones behind its element's energy."]}}